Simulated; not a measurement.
{"formula": "Ba3CrHf2O9", "space_group": "C2/m", "property": "lattice thermal conductivity", "of": {"temperature_K": 600}, "method": {"name": "the phonons' Boltzmann equation with three-phonon, four-phonon and isotope scattering but none by spins, and wave-like tunnelling between branches, on forces from r²SCAN+U", "program": "The DFT code, phono3py 4.13 and FourPhonon 1.3, with our own scripts for the force constants", "known_error": "Our test against measurement left out runs that failed such a check."}, "notes": ["The crystal is taken as perfectly ordered, and any mixing of its elements on one kind of site, as in a solid solution, would usually lower the conductivity, and greatly if their masses differ widely.", "The forces are those of the antiferromagnetic state that was calculated, at 0 K. Heat that the spins carry is left out, and so is their scattering of phonons. That scattering would lower the lattice's part, above all where the spins are disordered. In our test at 300 K, MnF₂, MnO and MnTe, and NiO and Fe₂O₃ with a U, came out at 0.7 to 1.4 times their measured conductivities, but Cr₂O₃ at 3.4 times.", "An element's sites are numbered in the order in which the structure lists them.", "Wavevectors q are in the reciprocal axes of the conventional cell.", "The values leave out spin–orbit coupling.", "The remaining notes are on the crystal's structure and ground state.", "r²SCAN+U can choose the wrong magnetic order, or give one to a crystal that really has none.", "With a U, an order of the d orbitals can distort a crystal far more than it really does."], "caution": "Some of these results are doubtful; see the notes after them.", "values": {"conductivity_W_per_m_K": null}, "structure": {"cell": {"a": 10.05, "b": 5.754, "c": 7.084, "beta": 90.65}, "sites": [["Ba", "2a", 0, 0, 0], ["Ba", "4i", 0.3328, 0, 0.6629], ["Cr", "2c", 0, 0, 0.5], ["Hf", "4i", 0.3329, 0, 0.1738], ["O", "2b", 0, 0.5, 0], ["O", "4e", 0.25, 0.25, 0], ["O", "4i", 0.1649, 0, 0.3397], ["O", "8j", 0.0779, 0.2379, 0.6578]], "relaxed_in": "r²SCAN+U (U = 1 eV on Cr)", "starting_structure": "a calculated one from the Alexandria database"}, "ground_state": {"method": "r²SCAN+U", "program": "dft", "energy_above_hull_meV_per_atom": 40, "magnetic_order": "antiferromagnetic"}, "notes_on_the_results": {"notes": ["Those differ slightly, which adds to the error of any difference between the runs, and can by itself fail a check.", "The conductivity isn't settled, since the fitted force constants miss the harmonic forces by 5.4%, where the limit is 5%. That is a failure of the fit, which in a magnet or a metal can come of the electrons changing their state as the atoms move.", "The fitted force constants miss the cubic forces by 33.0%, where the limit is 25%. That is a failure of the fit, which in a magnet or a metal can come of the electrons changing their state as the atoms move. The solution itself came to 2.80 W/(m K), as a mean over directions. That and the figures below may be far off, and count as no values. The force constants were fitted to the forces in 48 randomly displaced supercells, with Born charges found by perturbation theory with PBEsol+U, on the crystal as relaxed in that, with a U of 2.8 eV on Cr.", "By direction, the solution came to 2.69 W/(m K) along a, 2.87 along b and 2.83 along c, and its principal values are 2.56, 2.87 and 2.97. The lowest lies 35° from a.", "The heat capacity is 2.87 MJ/(m³ K). In displacements as large as classical thermal motion's, the cubic forces are 22% of the harmonic ones. The strongest bonds set that figure, which says little of a loosely held atom. Over all the modes, most of which carry little heat, the phonons' widths are on average 5.3% of their frequencies. Four-phonon collisions make 9% of the scattering of those that carry the heat.", "Half of the heat is carried by phonons below 75 cm⁻¹, and nine tenths below 277, in a spectrum that reaches 806. Half is carried by free paths of over 6.0 nm, in modes that hold 1.4% of the heat capacity. Half is carried by phonons that are faster than 2.6 km/s, and half by those that live longer than 2.7 ps. These medians follow whichever modes still carry the heat, so more scattering can raise them.", "By frequency, in steps of 50 cm⁻¹ from zero, the shares of the heat are 27, 34, 13, 9, 6, 4, 3 and 2%, with 3% above 400. By branch, counted from the lowest at each wavevector, the first 6 carry 15, 19, 23, 2, 1 and 1%, and the other 39 together 38%.", "These are the 8 modes with the largest shares of the heat on this mesh of 490 wavevectors, each with its number of equivalent wavevectors, its frequency, speed and lifetime, and their joint share: branch 3 at q = (0, 0, 1/7), ×2, 43 cm⁻¹, 6.2 km/s, 18 ps, 4.4%; branch 3 at q = (1/5, 0, 0), ×2, 40 cm⁻¹, 5.9 km/s, 17 ps, 3.9%; branch 3 at q = (0, 1/7, 0), ×2, 52 cm⁻¹, 5.9 km/s, 8.3 ps, 2.5%; branch 3 at q = (1/5, 1/7, 0), ×4, 65 cm⁻¹, 5.6 km/s, 5.3 ps, 2.2%; branch 3 at q = (1/5, 1/7, −1/7), ×4, 74 cm⁻¹, 5.2 km/s, 6.1 ps, 1.9%; branch 3 at q = (0, 1/7, 1/7), ×4, 64 cm⁻¹, 5.4 km/s, 4.0 ps, 1.6%; branch 3 at q = (1/5, 0, 1/7), ×2, 59 cm⁻¹, 5.7 km/s, 7.4 ps, 1.4%; branch 2 at q = (0, 1/7, 1/7), ×4, 38 cm⁻¹, 3.1 km/s, 9.7 ps, 1.3%. The modes nearest Γ also stand for the longer waves that the mesh misses, so their shares, and those of the lowest frequencies, depend on the mesh.", "It would be 8% higher without four-phonon scattering, the same with one isotope of each element, and the same by relaxation times, which treat every collision as resisting the flow. Tunnelling between modes gives 26% of it, or 0.73 W/(m K), which is left out of the shares of the heat above. Our own correction for the longest sound waves, which phono3py's mesh samples poorly, gives 9% of the conductivity. In grains of 100 nm, whose walls scatter every phonon, it is 2.47 W/(m K), or 88% as much. That includes 0.73 W/(m K) of tunnelling, which was calculated again with the walls' scattering added to the modes' widths. Of the heat in those grains, tunnelling aside, half is carried below 89 cm⁻¹ and nine tenths below 297, and the lowest three branches carry 50%. With tunnelling, the conductivity within such a grain is 2.35 W/(m K) along a, 2.60 along b and 2.44 along c. Tunnelling isn't calculated again for the mean values without four-phonon scattering and with one isotope of each element, but is held at 0.73 W/(m K).", "By the fitted force constants, the lowest optical mode at Γ is 97 cm⁻¹, moving the atoms mostly along c, with 91% of its kinetic energy on Ba (79% on Ba1 and 12% on Ba2); and the lowest mode of the waves that double the cell, at q = (0, 0, 1/2), is 64 cm⁻¹, moving the atoms mostly along a, with 54% of its kinetic energy on Ba (30% on Ba1 and 24% on Ba2) and 38% on Hf. A mode can be low because its atoms are heavy, so these shares needn't show which atom is held most loosely.", "At 600 K its phonons are strongly damped. Heat then also shifts their frequencies, which is left out, and can change the value by a third or more.", "A separate calculation of its harmonic spectrum, by frozen waves, found no imaginary mode at its own wavevectors.", "The remaining notes are on the crystal's structure and ground state.", "The crystal's relaxation began in space group P-3m1 with 15 atoms in the primitive cell, and didn't keep that symmetry.", "In our tests on oxides of tetravalent or pentavalent Cr, so narrow a gap in r²SCAN with a U was typically a quarter of HSE06's. So it may be several times too narrow, though the only one that we could set against measurement was too wide."]}, "run_times": {"this_property": ["Drawing of randomly displaced supercells: 3 s on 4 vCPUs (AMD EPYC).", "r²SCAN+U single point, 48 runs (spin-polarised): from 78 s (120 atoms, 4 k-points) to 14 min (150 atoms, 4 k-points) on 16 vCPUs, summing to 4.4 h.", "r²SCAN+U single point (150 atoms, 4 k-points, spin-polarised): 5.4 min on 32 vCPUs (Intel Xeon).", "r²SCAN+U single point, with its SCF unconverged, 3 runs (150 atoms, spin-polarised): from 29 min (4 k-points) to 89 min (6 k-points) on 16 vCPUs (AMD EPYC), summing to 2.6 h.", "r²SCAN+U single point, 3 runs (150 atoms, spin-polarised): from 59 min to 3.8 h (both of those: 4 k-points) on 32 vCPUs, summing to 7.9 h.", "PBEsol+U single point, 5 runs (30 atoms, 24 k-points, spin-polarised): 40 to 60 s each on 4 vCPUs (AMD EPYC), summing to 3.9 min.", "PBEsol+U single point, 2 runs (30 atoms, spin-polarised): 34 s (128 k-points) and 38 s (108 k-points) on 16 vCPUs (AMD EPYC).", "PBEsol+U search for the lowest filling of the orbitals (30 atoms, 9 k-points, spin-polarised, light settings): 2.1 min on 4 vCPUs (AMD EPYC).", "PBEsol+U relaxation (30 atoms, 45 k-points, spin-polarised, 7 steps): 52 s on 16 vCPUs (AMD EPYC).", "PBEsol+U single point with band energies, 3 runs (30 atoms, 108 k-points, spin-polarised): from 33 s (bands at 10 k-points) to 61 s (bands at 102 k-points) on 16 vCPUs (AMD EPYC), summing to 2.2 min.", "PBEsol+U DFPT permittivity and Born charges with their ground state (30 atoms, 108 k-points, further k-points of its own for the field's response, spin-polarised): 7.7 min on 16 vCPUs (AMD EPYC).", "phono3py and FourPhonon, phonon Boltzmann transport with three-phonon scattering and randomly sampled four-phonon processes, after a fit of force constants to given forces (15 atoms, 490 three-phonon q-points): 5.7 min on 16 vCPUs (AMD EPYC).", "Together these used 374 vCPU-hours."]}}